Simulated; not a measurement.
{"formula": "PbTi(PO4)2", "space_group": "C2/c", "property": "electric field gradients and quadrupole couplings", "method": {"name": "r²SCAN", "program": "dft", "known_error": "In our tests on 74 crystals, 83 quadrupole couplings of various elements lay typically 10% from the measured ones, and within 25% four times in five, though small ones can be far off."}, "notes": ["The gradients are for atoms at rest. Vzz is the tensor's principal value of largest size. A coupling is the size of eQVzz/h, for the isotope's tabulated quadrupole moment Q (Stone, IAEA, INDC(NDS)-0833, 2021). A site's number counts its element's sites in the structure's order.", "Spin–orbit coupling is left out, which can move the gradients at and beside Pb. In our tests it moved some heavy elements' by next to nothing, and Bi's in Bi₂Se₃ by over half.", "We haven't compared a gradient at Pb with measurement, so the known error doesn't cover it.", "The remaining notes are on the crystal's structure and ground state.", "In a wide-gap oxide of Ti, V, Nb, Ta, Mo or W, the gap in r²SCAN is typically 0 to 15% below the measured edge of absorption, by our tests."], "structure": {"cell": {"a": 16.72, "b": 5.18, "c": 8.249, "beta": 116.22}, "sites": [["Pb", "4e", 0, 0.662, 0.25], ["Ti", "4c", 0.25, 0.25, 0], ["P", "8f", 0.1441, 0.2374, 0.2585], ["O", "8f", 0.0505, 0.2923, 0.1137], ["O", "8f", 0.1478, 0.0247, 0.8511], ["O", "8f", 0.169, 0.4551, 0.4025], ["O", "8f", 0.2142, 0.2313, 0.1865]], "relaxed_in": "r²SCAN", "starting_structure": "a calculated one from the Materials Project"}, "values": {"sites": {"Pb": {"Vzz_1e21_V_per_m2": 7.27, "asymmetry": 0.74}, "Ti": {"Vzz_1e21_V_per_m2": -4.47, "asymmetry": 0.15, "Vzz_axis": "towards a neighbouring O", "isotope": "49Ti", "quadrupole_coupling_size_MHz": 26.7, "highest_NQR_line_MHz": 5.71}, "P": {"Vzz_1e21_V_per_m2": -2.3, "asymmetry": 0.29}, "O1": {"Vzz_1e21_V_per_m2": 7.37, "asymmetry": 0.48, "isotope": "17O", "quadrupole_coupling_size_MHz": 4.56, "highest_NQR_line_MHz": 1.31}, "O2": {"Vzz_1e21_V_per_m2": 8.79, "asymmetry": 0.41, "isotope": "17O", "quadrupole_coupling_size_MHz": 5.44, "highest_NQR_line_MHz": 1.58}, "O3": {"Vzz_1e21_V_per_m2": 8.77, "asymmetry": 0.29, "isotope": "17O", "quadrupole_coupling_size_MHz": 5.43, "highest_NQR_line_MHz": 1.6}, "O4": {"Vzz_1e21_V_per_m2": 9.23, "asymmetry": 0.1, "isotope": "17O", "quadrupole_coupling_size_MHz": 5.71, "highest_NQR_line_MHz": 1.71}}}, "ground_state": {"method": "r²SCAN", "program": "dft", "energy_above_hull_meV_per_atom": 0, "magnetic_order": "none"}, "run_times": {"this_property": ["r²SCAN single point with electric field gradients (24 atoms, 135 k-points): 9 s on 16 vCPUs (AMD EPYC)."]}}